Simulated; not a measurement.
{"series": "The resistivity of foreign atoms on the Si site 6c (number 2) of CaSi2", "what_changes": "the foreign element", "about": "These values are gathered from the members' own records, and the series may have further members that aren't given here. A pair of members is compared in the methods that have both. The methods disagree on it if two put it in opposite orders, each by more than any stated margin, and it's otherwise too close to tell if one is within that margin. Signs are counted likewise. A percentage is null where the mean size is within the margin. Agreement between methods doesn't show that they're right.", "quantities": [{"quantity": "the added resistivity in the dilute limit, in µΩ·cm per at.%, as a mean over directions", "methods_and_checks": ["The cold residual resistivity of a lone relaxed defect, by plane-wave PAW DFT, with no spin–orbit coupling. This method passed its lab check on elemental metals. The main method differed from the measured residual resistivities of 67 solutes and vacancies, in 12 elemental metals, by 30% on average, where our limit for passing is 35%. The 6 vacancies were off by a factor of 1.6 on average (5 too high), and the 12 solutes in cobalt by a factor of 1.6 on average (11 too low). The worst was a magnetic solute, too low by a factor of 4.9 in r²SCAN, but within a quarter in three other functionals. The main method differed from 6 less certain values, among them Ru's only two, by a factor of 2.3 on average. We found no measurement for Rh, Ir or a compound."], "members": [{"member": "C", "r²SCAN": 10.7, "PBEsol": 8.68, "RPBE": 10.2, "LAK": 12.5}, {"member": "N bound to a vacancy on the Si site 6c (number 2)", "note": "A host atom has moved 0.84 Å from its site, so the name says only how the defect began, and the method is less reliable for it.", "r²SCAN": 29.8, "PBEsol": 25.3, "RPBE": 26.3, "LAK": 36.2}, {"member": "O off the middle of the Si site 6c (number 2)", "note": "In r²SCAN it lies 0.2 eV above two separate defects, O between the sites and a vacancy on the Si site 6c (number 2), so it's probably only metastable against parting into those. In r²SCAN, RPBE and LAK the program warns that the defect's disturbance fills the supercell.", "r²SCAN": 47.3, "PBEsol": 38.1, "RPBE": 41.2, "LAK": 59.9}, {"member": "Cl bound to a vacancy on the Si site 6c (number 2)", "note": "The small cell's value is 76% higher, so the large one's may not have converged. It has a moment only in r²SCAN, and r²SCAN tends to overstate metals' moments. In r²SCAN the large cell's run didn't converge, or left the magnetic state that it began in.", "r²SCAN": 55.2, "PBEsol": 87.3, "RPBE": 88.1}], "agreement": {"margin": 0.1, "PBEsol against r²SCAN": {"on_each_member's_sign": {"agree": 4, "disagree": 0}, "on_each_pair's_order": {"agree": 6, "disagree": 0}, "mean_difference": 4.09, "mean_absolute_difference_as_percent_of_the_mean_size": 33.4, "mean_absolute_difference_in_changes_between_members_as_percent_of_their_mean_size": 83.7}, "RPBE against r²SCAN": {"on_each_member's_sign": {"agree": 4, "disagree": 0}, "on_each_pair's_order": {"agree": 6, "disagree": 0}, "mean_difference": 5.7, "mean_absolute_difference_as_percent_of_the_mean_size": 30.1, "mean_absolute_difference_in_changes_between_members_as_percent_of_their_mean_size": 79.5}, "LAK against r²SCAN": {"on_each_member's_sign": {"agree": 3, "disagree": 0}, "on_each_pair's_order": {"agree": 3, "disagree": 0}, "mean_difference": 6.93, "mean_absolute_difference_as_percent_of_the_mean_size": 23.7, "mean_absolute_difference_in_changes_between_members_as_percent_of_their_mean_size": 29.5}}}]}